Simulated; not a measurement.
{"formula": "La3NiGa5", "space_group": "P-62m", "property": "Bader charges", "method": {"name": "r²SCAN, with Bader's analysis of the density", "program": "our DFT code", "known_error": "In our tests on over 100 crystals, our DFT code's and VASP's mean charges of an element differed by 0.01 e in the median, and by about 0.3 e at most, in perchlorates, where our DFT code's match a calculation with all the electrons."}, "notes": ["Sites are numbered by element in the order of the structure's list, and are given only where an element's atoms differ by 0.05 e or more.", "A Bader charge is not an oxidation state: in a salt it's usually smaller, and in an alloy it also counts how the atoms share the space.", "Our own script averages the atoms' charges, and gives any maximum of the density on a bond between two like atoms of a non-metal or metalloid to those atoms.", "Electrons between the atoms, as in an electride, count as an atom's unless the density has a maximum there."], "structure": {"cell": {"a": 7.22, "c": 4.425}, "sites": [["La", "3f", 0.397, 0, 0], ["Ni", "1a", 0, 0, 0], ["Ga", "2d", "1/3", "2/3", 0.5], ["Ga", "3g", 0.7749, 0, 0.5]], "relaxed_in": "r²SCAN", "starting_structure": "a calculated one from the Open Quantum Materials Database"}, "values": {"mean_charges_e": {"La": 1.32, "Ni": -0.7, "Ga": -0.65}, "charges_of_unlike_sites_e": {"Ga1": -1.01, "Ga2": -0.41}, "mean_basin_volumes_Å3": {"La": 23.0, "Ni": 17.6, "Ga": 22.6}}, "ground_state": {"method": "r²SCAN", "program": "our DFT code", "energy_above_hull_meV_per_atom": 125, "magnetic_order": "none"}, "run_times": {"this_property": ["Our DFT code, r²SCAN single point with Bader charges (9 atoms, 539 k-points): 38 s on 4 vCPUs (AMD EPYC)."]}}